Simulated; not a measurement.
{"formula": "FeRh5Ir6", "space_group": "Immm", "property": "orbital make-up of the electronic states", "method": {"name": "r²SCAN, with Löwdin's projections of the states", "program": "our DFT code", "known_error": "In our tests on 61 crystals, our DFT code and VASP agreed within 0.05 eV on a centre and 1 point on a share nine times in ten, but another choice of orbitals often changes a share by 10 to 60% of itself, and typically moves a centre by 0.1 eV, or by 0.3 for an early metal's d and 0.7 for a metal's p."}, "notes": ["Our DFT code projects the states on free atoms' orbitals, made orthogonal by Löwdin's method, and our own script averages over energy, so counts and shares are approximate.", "A shell's centre is the mean energy of the middle 80% of its filled states, over all its element's atoms, and its marks are the means around their 10% and 90% points. Its count includes its share of the bonds, so a formally empty shell has one too.", "Energies are from the Fermi level, and states are counted down to −12 eV. A shell may have gaps between its marks, so its centre is a mean and needn't be a level. Weight in a distant band can pull a mark far out, and the centre too.", "Densities of states are of both spins, and are converged to about 5%, except beside narrow peaks and in dips. Those at the Fermi level are averaged over about 0.1 eV, so beside a steep edge they take in its tail.", "The rest of the states lies in shells that aren't named, such as most elements' outer s, or in no orbital, as between the atoms. Most metals' empty p shells aren't projected on, so their neighbours' counts and shares take in part of that weight.", "These states are calculated without spin–orbit coupling, which would split Ir 5d.", "The remaining notes are on the crystal's structure and ground state.", "r²SCAN puts the magnetic metals Cr, Fe and Co too low in energy beside many of their compounds, so one that has been made can seem unstable, most of all where that element is among its competing phases.", "r²SCAN can give a metal moments that are too large, or that the real one lacks, and can choose the wrong order."], "structure": {"cell": {"a": 3.816, "b": 7.618, "c": 11.438}, "sites": [["Fe", "2a", 0, 0, 0], ["Rh", "2d", 0.5, 0, 0.5], ["Rh", "4i", 0, 0, 0.3339], ["Rh", "4j", 0.5, 0, 0.1656], ["Ir", "4h", 0, 0.2517, 0.5], ["Ir", "8l", 0, 0.2483, 0.1661]], "relaxed_in": "r²SCAN", "starting_structure": "a calculated one from the Alexandria database"}, "values": {"filled_shells": {"Fe 3d": {"electrons_per_atom": 6.5, "centre_eV": -3.6, "lower_mark_eV": -5.8, "upper_mark_eV": -1.0}, "Rh 4d": {"electrons_per_atom": 8.1, "centre_eV": -3.37, "lower_mark_eV": -6.1, "upper_mark_eV": -0.8}, "Ir 5d": {"electrons_per_atom": 7.9, "centre_eV": -3.61, "lower_mark_eV": -6.3, "upper_mark_eV": -0.8}}, "states_at_the_fermi_level_per_eV_per_atom": 1.03, "mean_states_per_eV_per_atom_in_ranges_from_the_fermi_level": {"−1.5 to 0 eV": 1.08, "−0.3 to 0 eV": 0.99, "0 to 0.3 eV": 1.09, "0 to 1.5 eV": 1.09}, "shares_at_the_fermi_level_percent": {"Ir 5d": 46, "Rh 4d": 44, "Fe 3d": 5, "the rest": 5}, "states_at_the_fermi_level_per_eV_per_atom_of_its_element": {"Fe 3d": 0.58, "Rh 4d": 1.09, "Ir 5d": 0.95}}, "ground_state": {"method": "r²SCAN", "program": "our DFT code", "energy_above_hull_meV_per_atom": 25, "magnetic_order": "antiferromagnetic"}, "notes_on_the_results": {"notes": ["Within 1.5 eV of the Fermi level the density of states, per eV and atom and averaged over about 0.1 eV, is highest (1.30) at −1.45 eV. Within 1.5 eV of the Fermi level it is lowest (0.65) at the upper end of that range."]}, "run_times": {"this_property": ["Our DFT code, r²SCAN single point with density of states (24 atoms, 135 k-points, 918-point k-mesh for the density of states, spin-polarised): 3.6 min on 16 vCPUs (AMD EPYC)."]}}